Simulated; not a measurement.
{"formula": "Sc3Pd2", "space_group": "P4/mbm", "property": "electric field gradients and quadrupole couplings", "method": {"name": "r²SCAN", "program": "our DFT code", "known_error": "In our tests on 74 crystals, 83 quadrupole couplings of various elements lay typically 10% from the measured ones, and within 25% four times in five, though small ones can be far off."}, "notes": ["The gradients are for atoms at rest. Vzz is the tensor's principal value of largest size. A coupling is the size of eQVzz/h, for the isotope's tabulated quadrupole moment Q (Stone, IAEA, INDC(NDS)-0833, 2021). A site's number counts its element's sites in the structure's order.", "The gradient at Pd is what is left of large parts that cancel. In our repeats of gradients over 0.3 × 10²¹ V/m² that passed our other checks, our DFT code's and VASP's sizes differed by over a quarter at 3 of 36 sites of Pd and 12 of 55 of Pt."], "caution": "Some of these results are doubtful; see the notes after them.", "structure": {"cell": {"a": 7.279, "c": 3.737}, "sites": [["Sc", "2a", 0, 0, 0], ["Sc", "4h", 0.1626, 0.6626, 0.5], ["Pd", "4g", 0.363, 0.863, 0]], "relaxed_in": "r²SCAN", "starting_structure": "a calculated one from the Alexandria database"}, "values": {"sites": {"Sc1": {"Vzz_1e21_V_per_m2": 2.2, "asymmetry": 0.0, "Vzz_axis": "along c", "isotope": "45Sc", "quadrupole_coupling_size_MHz": 11.7, "highest_NQR_line_MHz": 2.51}, "Sc2": {"Vzz_1e21_V_per_m2": 2.63, "asymmetry": 0.78, "Vzz_axis": "at right angles to c", "isotope": "45Sc", "quadrupole_coupling_size_MHz": 14.0, "highest_NQR_line_MHz": 2.8}, "Pd": {"Vzz_1e21_V_per_m2": -6.6, "asymmetry": 0.43, "isotope": "105Pd", "quadrupole_coupling_size_MHz": 105, "highest_NQR_line_MHz": 30.6}}}, "ground_state": {"method": "r²SCAN", "program": "our DFT code", "energy_above_hull_meV_per_atom": 56, "magnetic_order": "none"}, "notes_on_the_results": {"notes": ["At Pd, a coarser mesh of k-points may change the gradient by up to a quarter, or by 0.04 × 10²¹ V/m² where it is small."]}, "run_times": {"this_property": ["Our DFT code, r²SCAN single point with electric field gradients, 2 runs (10 atoms): 12 s (980 k-points) and 15 s (1,920 k-points) on 16 vCPUs."]}}